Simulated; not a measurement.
{"formula": "Y5IrAu2", "space_group": "Pbam", "property": "Mössbauer parameters", "of": {"nucleus": "197Au"}, "method": {"name": "r²SCAN", "program": "dft", "known_error": "Those of linear gold(I) were 11 to 38% too small, and those of square-planar gold(III) up to 1.9 mm/s off, most of all where the measured one is near zero."}, "notes": ["Spin–orbit coupling is left out, which can move the gradients at and beside Ir and Au. In our tests it moved some heavy elements' by next to nothing, and Bi's in Bi₂Se₃ by over half.", "The line was fitted to shifts from −1.47 to +2.45 mm/s, so one outside that range may be further off."], "caution": "The crystal's structure or ground state is in some doubt; see the notes after the results.", "values": {"sites": {"Au": {"isomer_shift_mm_per_s": null, "quadrupole_splitting_mm_per_s": -2.95, "Vzz_1e21_V_per_m2": -26.9, "asymmetry": 0.46, "Vzz_axis": "along c"}}}, "structure": {"cell": {"a": 7.33, "b": 11.695, "c": 4.72}, "sites": [["Y", "2a", 0, 0, 0], ["Y", "4g", 0.1544, 0.2955, 0], ["Y", "4h", 0.1798, 0.5863, 0.5], ["Ir", "2c", 0, 0.5, 0], ["Au", "4h", 0.0645, 0.8374, 0.5]], "relaxed_in": "r²SCAN", "starting_structure": "a calculated one from the Alexandria database"}, "ground_state": {"method": "r²SCAN", "program": "dft", "energy_above_hull_meV_per_atom": 13, "magnetic_order": "none"}, "notes_on_the_results": {"notes": ["The parameters are for atoms at rest. Velocities are for the γ ray of 77.3 keV. The splitting has the sign of eQVzz, for the ground level's tabulated quadrupole moment Q of +547 mb (Stone, IAEA, INDC(NDS)-0833, 2021).", "At Au the isomer shift comes out as +6.47 mm/s.", "By Löwdin's projections in the DFT code, Au's d orbitals hold 9.57 electrons, and dxy + dx²−y² − (dxz + dyz)/2 − dz² is +0.02, with z along the axis of Vzz. These counts move charge from anions to cations, so they compare only between sites with like neighbours, and to about 0.03 electron. A positive imbalance makes Vzz more positive, but uneven p orbitals, which aren't counted, often outweigh it.", "The isomer shift is against a source in Pt, from the density at the nucleus by a straight line that is fitted to the measured shifts of 12 sites. It misses those by nearly a fifth of their range, so the shift isn't given as a value.", "The remaining notes are on the crystal's structure and ground state.", "Another structure of this formula, one built by analogy with a form of Ce₅IrGe₂, in space group Pnma, lies 13 meV per atom below the crystal."]}, "run_times": {"this_property": ["r²SCAN single point with electric field gradients (16 atoms, 462 k-points): 80 s on 4 vCPUs (Intel Xeon).", "r²SCAN single point with electric field gradients on a coarser k-mesh as a check (16 atoms, 210 k-points): 1.8 min on 4 vCPUs (Intel Xeon).", "r²SCAN single point (16 atoms, 210 k-points): 38 s on 16 vCPUs (Intel Xeon).", "Together these used 22 vCPU-minutes."]}}